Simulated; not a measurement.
{"reaction": "MgCp2(thf) → MgCp2 + THF", "what": "Loss of thf from bis(cyclopentadienyl)(tetrahydrofuran)magnesium as a neutral molecule, in the gas", "ligands": {"Cp": "cyclopentadienyl", "thf": "tetrahydrofuran"}, "about": "Each species is calculated as one uncharged molecule in vacuum, in its lowest form found, whatever its form in a real solid, liquid or vapour. Molecules are chosen to fill series, and some have never been made.", "series": ["Loss of L from MgCp2L as a neutral molecule, in the gas"], "method": {"program": "The DFT code, in Gaussian basis sets, with all electrons and scalar relativity (X2C).", "structures": "Shapes, conformers and spins were searched with the learned potential OrbMol-v2. The lowest few of each spin were then relaxed in PBE0-D3(BJ), which also gave the harmonic vibrations. That used x2c-TZVPPall on C and H, and the energies' basis on other atoms.", "energies": "Single points on those structures, each with a search for lower electronic states, in x2c-TZVPPall (quadruple zeta from K on) with added diffuse functions, and with no counterpoise correction. Open shells are unrestricted, and so is a singlet where that lowers it. Each species has the spin that is lowest in ωB97M-V, which is the main method. ωB97M(2) is a double hybrid.", "CCSD(T)": "On restricted Hartree–Fock orbitals, in x2c-TZVPPall, plus MP2's change on going to x2c-QZVPPall with added diffuse functions. Hf to Hg instead have cc-pwCVTZ-PP and cc-pwCVQZ-PP, with core potentials. The valence is correlated, with any shells just under it, and the rest is frozen. It isn't extrapolated to a complete basis.", "thermal_terms": "An ideal gas at 1 bar, of rigid rotors with PBE0-D3(BJ)'s unscaled harmonic vibrations. The entropy of modes under about 100 cm⁻¹ is damped by Grimme's formula. Only one conformer counts, so entropies and free energies of floppy molecules are rough. All the methods share these terms, and the spin–orbit shift.", "charges_and_bond_orders": "Intrinsic charges and spin populations come from the DFT code's own form of intrinsic atomic orbitals, and bond orders are Wiberg–Mayer indices in similar orbitals.", "spin_orbit_coupling": "Only degenerate radicals' first-order lowering is counted, from their PBE0 orbitals, or for a free atom from the DFT code's built-in PBE atom."}, "check_against_measurements": "This reaction counts as unchecked, as the check had too few cases like it. On 25 measured binding enthalpies of neutral ligands (mostly CO on transition metals, and amines and ethers on group 13), ωB97M-V is off by a mean of 13 kJ/mol (12%), and misses the marks that were set beforehand.", "check_of_the_search": "Of 139 random reactions that were searched again, with 2.5 times the effort and other random starts, 0 of 263 species and 2 of 32 saddles came out over 4 kJ/mol lower. The largest fall in a barrier was 41 kJ/mol (13%). The reaction enthalpies moved by a mean of 0.1 kJ/mol (0.04%). That leaves out 1 whose repeat hadn't ended.", "products_less_reactants": {"enthalpy_at_298_K_kJ_per_mol": {"ωB97M-V": 33.4, "PBE0-D3(BJ)": 26.8, "r²SCAN-D4": 28.9, "ωB97M(2)": 30.3, "CCSD(T)": 32.3}, "agreement": "The 5 values agree on its sign. They span 7 kJ/mol, or 20% of ωB97M-V's.", "its_parts_kJ_per_mol": {"ωB97M-V electronic energy": 39.1, "spin–orbit shift": 0.0, "PBE0-D3(BJ) zero-point energy": -3.3, "heating to 298 K": -2.4}, "PBE0-D3(BJ)_entropy_at_298_K_J_per_mol_K": 151, "ωB97M-V_Gibbs_energy_at_1_bar_kJ_per_mol": {"298 K": -11, "500 K": -44, "700 K": -77}, "D3(BJ)_dispersion's_part_of_PBE0's_value_kJ_per_mol": 24.0}, "the_broken_bond_in_PBE0-D3(BJ)": {"ligand": "thf", "distances_Å": {"Mg–O": 2.144}, "bond_order": 0.12, "relaxed_force_constant_N_per_m": 44, "ligand's_intrinsic_charge_e": 0.05, "ligand's_Bader_charge_e": -0.02, "electronic_energy_to_part_the_unrelaxed_fragments_kJ_per_mol": 75, "their_relaxation_afterwards_kJ_per_mol": {"the rest": -42, "the ligand": -1}}, "ceilings_on_the_rate": {"method": "A rough ceiling, as no path was searched: the equilibrium constant, times the rate at which the two products would rejoin if every collision of hard spheres 5 Å across did so, and at most kT/h. A barrier to rejoining, a change of spin or the need to line up makes the real rate lower, perhaps by powers of ten. It's the forward rate alone, in the high-pressure limit, so a small molecule at a reactor's pressure can be far slower, and a surface far faster. The rates aren't checked against measurements, and an error of 10 kJ/mol changes one 8-fold at 300 °C. The methods share their entropies, whose error can be tenfold too, and isn't in the spread.", "200 °C": "In every method it's at the cap that kT/h sets, 10^13.0 per s, so the energies don't limit it.", "300 °C": "In every method it's at the cap that kT/h sets, 10^13.1 per s, so the energies don't limit it.", "400 °C": "In every method it's at the cap that kT/h sets, 10^13.1 per s, so the energies don't limit it."}, "species": [{"species": "MgCp2(thf)", "name": "bis(cyclopentadienyl)(tetrahydrofuran)magnesium", "formula": "C14H18MgO", "spin": "singlet", "starts_relaxed": {"by the learned potential": 48, "by DFT, until clearly higher": 3}, "in_PBE0-D3(BJ)": {"bonds_to_the_centre": [{"ligand": "Cp", "count": 2, "binds": "by 5 of its 5 possible donor atoms", "distances_Å": {"Mg–C": [2.388, 2.392, 2.409, 2.423, 2.447]}, "sum_of_those_bonds'_orders": 0.26, "ligand's_intrinsic_charge_e": -0.91}, {"ligand": "thf", "count": 1, "distances_Å": {"Mg–O": 2.144}, "bond_order": 0.12, "relaxed_force_constant_N_per_m": 44, "ligand's_intrinsic_charge_e": 0.05}], "angles_degrees": {"Cp–Mg–Cp": [145], "Cp–Mg–O": [107]}, "centre's_charge_e": {"intrinsic": 1.76, "Bader": 1.74}, "dipole_moment_D": 5.86, "highest_filled_level_eV": -5.53, "orbital_gap_eV": 5.02, "zero_point_energy_kJ_per_mol": 750.2, "entropy_at_298_K_J_per_mol_K": 536, "strongest_harmonic_infrared_bands_[cm⁻¹,km/mol]": [[393, 110], [781, 463], [930, 84], [1037, 82], [1105, 79]], "atoms_Å": "Mg 0.000 0.000 0.000; C -1.819 -0.300 -1.517; C -2.102 0.851 -0.758; C -1.143 1.839 -1.087; C -0.278 1.295 -2.057; C -0.680 -0.032 -2.311; H -2.363 -1.231 -1.483; H -2.911 0.963 -0.052; H -1.116 2.846 -0.696; H 0.558 1.800 -2.520; H -0.226 -0.711 -3.017; C -0.125 -2.255 0.780; C -1.043 -1.503 1.536; C -0.314 -0.581 2.321; C 1.057 -0.784 2.065; C 1.178 -1.806 1.101; H -0.370 -3.040 0.080; H -2.118 -1.598 1.505; H -0.733 0.126 3.022; H 1.871 -0.240 2.522; H 2.100 -2.213 0.711; C 3.372 2.815 0.502; C 4.006 1.830 -0.472; C 3.115 0.616 -0.308; O 1.815 1.142 -0.014; C 1.895 2.535 0.312; H 3.675 2.587 1.526; H 3.624 3.854 0.293; H 5.049 1.610 -0.248; H 3.948 2.212 -1.493; H 3.432 -0.015 0.526; H 3.038 0.000 -1.205; H 1.471 3.109 -0.516; H 1.295 2.712 1.206"}}, {"species": "MgCp2", "name": "bis(cyclopentadienyl)magnesium", "formula": "C10H10Mg", "spin": "singlet", "starts_relaxed": {"by the learned potential": 32, "by DFT, until clearly higher": 1}, "in_PBE0-D3(BJ)": {"bonds_to_the_centre": [{"ligand": "Cp", "count": 2, "binds": "by 5 of its 5 possible donor atoms", "distances_Å": {"Mg–C": [2.323, 2.323, 2.323, 2.324, 2.324]}, "sum_of_those_bonds'_orders": 0.31, "ligand's_intrinsic_charge_e": -0.9}], "angles_degrees": {"Cp–Mg–Cp": [180]}, "centre's_charge_e": {"intrinsic": 1.79, "Bader": 1.71}, "dipole_moment_D": 0.01, "highest_filled_level_eV": -6.36, "orbital_gap_eV": 6.09, "zero_point_energy_kJ_per_mol": 439.6, "entropy_at_298_K_J_per_mol_K": 390, "strongest_harmonic_infrared_bands_[cm⁻¹,km/mol]": [[502, 90], [797, 558], [1035, 85], [1154, 8], [3247, 12]], "atoms_Å": "Mg 0.000 0.000 0.000; C 0.705 0.125 -2.211; C 1.065 1.336 -1.575; C -0.123 1.995 -1.184; C -1.218 1.192 -1.578; C -0.707 0.036 -2.212; H 1.387 -0.598 -2.632; H 2.071 1.699 -1.426; H -0.184 2.951 -0.685; H -2.263 1.426 -1.433; H -1.291 -0.767 -2.636; C 0.603 0.013 2.243; C 1.249 -1.086 1.632; C 0.253 -1.985 1.184; C -1.008 -1.440 1.519; C -0.792 -0.205 2.173; H 1.090 0.864 2.696; H 2.316 -1.222 1.536; H 0.426 -2.927 0.686; H -1.968 -1.894 1.321; H -1.558 0.448 2.564"}}, {"species": "THF", "name": "tetrahydrofuran", "formula": "C4H8O", "smiles": "C1CCOC1", "spin": "singlet"}], "run_times": ["search over shapes, conformers and spins, with the learned potential OrbMol-v2, 3 runs (13 to 34 atoms): 16 to 356 s each on 4 vCPUs (AMD EPYC).", "PBE0-D3(BJ) relaxations and vibrations, in the DFT code (34 atoms): 368 s on 16 vCPUs (AMD EPYC).", "single points in four functionals, with PBE0's charges and bond orders, in the DFT code (34 atoms): 236 s on 16 vCPUs (AMD EPYC).", "PBE0-D3(BJ) relaxations and vibrations, in the DFT code (21 atoms): 76 s on 8 vCPUs (AMD EPYC).", "single points in four functionals, with PBE0's charges and bond orders, in the DFT code (21 atoms): 90 s on 8 vCPUs (AMD EPYC).", "PBE0-D3(BJ) relaxations and vibrations, in the DFT code (13 atoms): 22 s on 4 vCPUs (AMD EPYC).", "single points in four functionals, with PBE0's charges and bond orders, in the DFT code (13 atoms): 46 s on 4 vCPUs (AMD EPYC).", "CCSD(T) in a triple-zeta basis, and MP2 in a quadruple-zeta one, in the DFT code (34 atoms): 116 s on one H200.", "CCSD(T) in a triple-zeta basis, and MP2 in a quadruple-zeta one, in the DFT code (21 atoms): 328 s on 32 vCPUs (AMD EPYC).", "CCSD(T) in a triple-zeta basis, and MP2 in a quadruple-zeta one, in the DFT code (13 atoms): 18 s on 16 vCPUs (AMD EPYC).", "PBE0-D3(BJ) single points of the two unrelaxed fragments, in the DFT code (21 atoms): 12 s on 8 vCPUs (AMD EPYC)."]}